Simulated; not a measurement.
{"formula": "Ba4Sm4Zn3PtO15", "space_group": "P6_3mc", "property": "band gap", "method": {"name": "HSE06, without phonons or spin–orbit coupling, but for the values that name the coupling", "program": "our DFT code", "known_error": "We have no test on such crystals, and in our tests on nine compounds of Pd, Pt or Ir without moments, none an oxide, fluoride or chloride, HSE06 missed the measured gap by 0.3 eV on average, either way."}, "notes": ["If this gap lies between the filled and the empty d levels of Pt, excitations within that shell can absorb light far below it.", "HSE06's band edges were sought on its k-mesh, at points where the ground state's bands lie at or near their edges, and where its own levels pointed to a narrower gap. So a place that symmetry doesn't fix is usually taken from those bands, and is only rough.", "Real 4f levels can lie within the gap, and absorb light below it.", "Coordinates of k are in the reciprocal axes of the conventional cell.", "The remaining notes are on the crystal's structure and ground state.", "Sm is calculated as trivalent, with its 4f electrons held in the core, so their moment and levels are left out. Its PAW file is pslibrary's, regenerated with an added f projector that was set by agreement with VASP.", "Sm's empty 4f level may really lie below the conduction band, and narrow the gap.", "The ground state's values with spin–orbit coupling are our DFT code's without it, plus the changes that VASP finds in r²SCAN, since our DFT code can't add it with our PAW files that hold 4f electrons in the core."], "caution": "The crystal's structure or ground state is in some doubt; see the notes after the results.", "values": {"band_gap_eV": 4.29, "gap_type": "indirect", "valence_top_at": "near k = (0.5, 0, 0.44)", "conduction_bottom_at": "K", "least_direct_gap_eV": 4.32, "least_direct_gap_at": "K", "band_gap_with_spin_orbit_eV": 4.13, "least_direct_gap_with_spin_orbit_eV": 4.17}, "structure": {"cell": {"a": 11.676, "c": 6.721}, "sites": [["Ba", "2b", "1/3", "2/3", 0], ["Ba", "6c", 0.1722, 0.8278, 0.3172], ["Sm", "2a", 0, 0, 0.4964], ["Sm", "6c", 0.477, 0.523, 0.662], ["Zn", "6c", 0.1715, 0.8285, 0.8341], ["Pt", "2b", "1/3", "2/3", 0.4771], ["O", "6c", 0.0834, 0.9166, 0.7285], ["O", "6c", 0.2509, 0.7491, 0.6498], ["O", "6c", 0.4173, 0.5827, 0.3181], ["O", "12d", 0.057, 0.3954, 0.9616]], "relaxed_in": "r²SCAN", "starting_structure": "a measured one from the Crystallography Open Database"}, "ground_state": {"method": "r²SCAN", "program": "our DFT code", "energy_above_hull_meV_per_atom": 0, "band_gap_eV": 3.0, "band_gap_with_spin_orbit_eV": 2.84, "magnetic_order_without_4f_moments": "none"}, "notes_on_the_results": {"notes": ["The gap with spin–orbit coupling is HSE06's, less the 0.16 eV that the coupling takes from the gap in VASP's r²SCAN on this structure. That is only an estimate, and may be too wide, since VASP's band edges weren't searched for. The least direct gap with it is estimated in the same way. The coupling can't be added in our DFT code, since our PAW files with 4f electrons in the core are only scalar-relativistic.", "The remaining notes are on the crystal's structure and ground state.", "The ground state's band edges weren't searched for again with spin–orbit coupling, so its gap with that may be too wide."]}, "run_times": {"this_property": ["Our DFT code, HSE06 single point with band energies (54 atoms, 16 k-points, bands at 4 k-points): 8.2 min on 32 vCPUs (AMD EPYC)."]}}